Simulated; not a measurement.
{"formula": "SrMgAu2Si", "space_group": "I-4m2", "property": "Mössbauer parameters", "of": {"nucleus": "197Au"}, "method": {"name": "r²SCAN", "program": "dft", "known_error": "Those of linear gold(I) were 11 to 38% too small, and those of square-planar gold(III) up to 1.9 mm/s off, most of all where the measured one is near zero."}, "notes": ["Spin–orbit coupling is left out, which can move the gradients at and beside Au. In our tests it moved some heavy elements' by next to nothing, and Bi's in Bi₂Se₃ by over half.", "The line was fitted to shifts from −1.47 to +2.45 mm/s, so one outside that range may be further off."], "structure": {"cell": {"a": 4.384, "c": 11.262}, "sites": [["Sr", "2a", 0, 0, 0], ["Mg", "2c", 0, 0.5, 0.25], ["Au", "4e", 0, 0, 0.3753], ["Si", "2d", 0, 0.5, 0.75]], "relaxed_in": "r²SCAN", "starting_structure": "a calculated one from the Open Quantum Materials Database"}, "values": {"sites": {"Au": {"isomer_shift_mm_per_s": null, "quadrupole_splitting_mm_per_s": 3.12, "Vzz_1e21_V_per_m2": 28.8, "asymmetry": 0.35, "Vzz_axis": "at right angles to c"}}}, "ground_state": {"method": "r²SCAN", "program": "dft", "energy_above_hull_meV_per_atom": 99, "magnetic_order": "none"}, "notes_on_the_results": {"notes": ["The parameters are for atoms at rest. Velocities are for the γ ray of 77.3 keV. The splitting has the sign of eQVzz, for the ground level's tabulated quadrupole moment Q of +547 mb (Stone, IAEA, INDC(NDS)-0833, 2021).", "At Au the isomer shift comes out as +5.04 mm/s.", "By Löwdin's projections in the DFT code, Au's d orbitals hold 9.67 electrons, and dxy + dx²−y² − (dxz + dyz)/2 − dz² is −0.02, with z along the axis of Vzz. These counts move charge from anions to cations, so they compare only between sites with like neighbours, and to about 0.03 electron. A positive imbalance makes Vzz more positive, but uneven p orbitals, which aren't counted, often outweigh it.", "The isomer shift is against a source in Pt, from the density at the nucleus by a straight line that is fitted to the measured shifts of 12 sites. It misses those by nearly a fifth of their range, so the shift isn't given as a value."]}, "run_times": {"this_property": ["r²SCAN single point with electric field gradients (5 atoms, 4,000 k-points): 1.8 min on 4 vCPUs (Intel Xeon).", "r²SCAN single point with electric field gradients on a coarser k-mesh as a check (5 atoms, 1,728 k-points): 54 s on 4 vCPUs (Intel Xeon).", "r²SCAN single point (5 atoms, 864 k-points): 15 s on 4 vCPUs (AMD EPYC).", "Together these used 12 vCPU-minutes."]}}